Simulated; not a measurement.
{"formula": "AgTiTe3", "space_group": "P2_1/m", "property": "orbital make-up of the electronic states", "method": {"name": "r²SCAN+rVV10, with Löwdin's projections of the states", "program": "our DFT code", "known_error": "In our tests on 61 crystals, our DFT code and VASP agreed within 0.05 eV on a centre and 1 point on a share nine times in ten, but another choice of orbitals often changes a share by 10 to 60% of itself, and typically moves a centre by 0.1 eV, or by 0.3 for an early metal's d and 0.7 for a metal's p."}, "notes": ["Our DFT code projects the states on free atoms' orbitals, made orthogonal by Löwdin's method, and our own script averages over energy, so counts and shares are approximate.", "A shell's centre is the mean energy of the middle 80% of its filled states, over all its element's atoms, and its marks are the means around their 10% and 90% points. Its count includes its share of the bonds, so a formally empty shell has one too.", "Energies are from the Fermi level, and states are counted down to −12 eV, or −17 for Ti 3d, Te 5s and Te 5p. A shell may have gaps between its marks, so its centre is a mean and needn't be a level. Weight in a distant band can pull a mark far out, and the centre too.", "Densities of states are of both spins, and are converged to about 5%, except beside narrow peaks and in dips. Those at the Fermi level are averaged over about 0.1 eV, so beside a steep edge they take in its tail.", "The rest of the states lies in shells that aren't named, such as most elements' outer s, or in no orbital, as between the atoms. Most metals' empty p shells aren't projected on, so their neighbours' counts and shares take in part of that weight.", "These states are calculated without spin–orbit coupling, which would split Te 5p."], "caution": "The crystal's structure or ground state is in some doubt; see the notes after the results.", "structure": {"cell": {"a": 7.46, "b": 3.894, "c": 9.534, "beta": 88.06}, "sites": [["Ag", "2e", 0.1046, 0.25, 0.4138], ["Ti", "2e", 0.4178, 0.25, 0.8463], ["Te", "2e", 0.1015, 0.25, 0.7091], ["Te", "2e", 0.4611, 0.25, 0.335], ["Te", "2e", 0.7382, 0.25, 0.9794]], "relaxed_in": "r²SCAN+rVV10", "starting_structure": "a calculated one from the Alexandria database"}, "values": {"filled_shells": {"Ag 4d": {"electrons_per_atom": 9.8, "centre_eV": -4.54, "lower_mark_eV": -5.4, "upper_mark_eV": -2.9}, "Ti 3d": {"electrons_per_atom": 2.8, "centre_eV": -2.17, "lower_mark_eV": -5.6, "upper_mark_eV": -0.6}, "Te 5s": {"electrons_per_atom": 1.8, "centre_eV": -11.11, "lower_mark_eV": -11.9, "upper_mark_eV": -8.3}, "Te 5p": {"electrons_per_atom": 4.4, "centre_eV": -2.59, "lower_mark_eV": -4.9, "upper_mark_eV": -0.7}}, "states_at_the_fermi_level_per_eV_per_atom": 0.35, "mean_states_per_eV_per_atom_in_ranges_from_the_fermi_level": {"−1.5 to 0 eV": 0.67, "−0.3 to 0 eV": 0.41, "0 to 0.3 eV": 0.34, "0 to 1.5 eV": 0.72}, "shares_at_the_fermi_level_percent": {"Te 5p": 68, "Ti 3d": 21, "Ag 4d": 6, "Te 5s": 1, "the rest": 4}, "states_at_the_fermi_level_per_eV_per_atom_of_its_element": {"Ag 4d": 0.11, "Ti 3d": 0.36, "Te 5s": 0.008, "Te 5p": 0.39}}, "ground_state": {"method": "r²SCAN+rVV10", "program": "our DFT code", "energy_above_hull_meV_per_atom": 86, "magnetic_order": "none"}, "notes_on_the_results": {"notes": ["Within 1.5 eV of the Fermi level the density of states, per eV and atom and averaged over about 0.1 eV, is highest (1.50) at +1.30 eV. Within 1.5 eV of the Fermi level it is lowest (0.33) at +0.10 eV.", "The remaining notes are on the crystal's structure and ground state.", "The crystal's relaxation moved far from the starting structure."]}, "run_times": {"this_property": ["Our DFT code, r²SCAN+rVV10 single point with density of states (10 atoms, 180 k-points, 1,071-point k-mesh for the density of states): 36 s on 16 vCPUs (AMD EPYC)."]}}